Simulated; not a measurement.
{"formula": "Ni4Cu2Si7", "space_group": "C2/m", "property": "relaxed structure and formation energy", "method": {"name": "r²SCAN", "program": "dft", "known_error": "On alloys and other crystals with few anions or none in our tests, it missed measured formation enthalpies by 0.05 eV per atom and volumes by 1.5% on average. Its competing phases and elements may have used any of our builds. Put on one zero, their energies agreed within 0.13 meV per atom in nine of ten, but about one magnetic run in fifty ended in another state."}, "notes": ["A learned potential took the relaxation's first steps, and DFT finished it. No distortion of lower symmetry was looked for, except any that an order of spins or orbitals brings, so the crystal may be unstable against one.", "The hull is built from a list of measured and predicted phases of these elements, in the same method. Most of those were relaxed by a learned potential and then loosely by DFT, which in a few left the potential's cell as it was.", "In our tests the cohesive energies of 22 transition metals missed by 0.4 eV per atom on average, and a compound carries its elements' errors in proportion.", "The states at the Fermi level are averaged over about 0.1 eV.", "A label such as Ni1 counts that element's sites, in the structure's order.", "The formation energy is relative to ferromagnetic fcc Ni, fcc Cu and diamond Si.", "Our list of phases has no other structure of this formula, so none was compared."], "values": {"formation_energy_eV_per_atom": -0.312, "energy_above_hull_meV_per_atom": 16, "cohesive_energy_eV_per_atom": 4.86, "band_gap_eV": 0.0, "states_at_fermi_level_per_eV_per_atom": 0.16, "unenhanced_sommerfeld_coefficient_mJ_per_K2_per_mol_of_atoms": 0.39, "density_g_per_cm3": 5.47, "volume_Å3_per_atom": 13.04, "magnetic_order": "none", "dimensions_of_bonding": 3, "is_polar": false, "nearest_neighbours_Å": {"Ni–Si": 2.25, "Cu–Si": 2.38}, "neighbours": {"Ni1": "7 Si (2 at 2.27, 1 at 2.28 and 4 at 2.31 Å) and 1 Cu at 2.46 Å", "Ni2": "6 Si (2 at 2.25, 3 at 2.30 and 1 at 2.33 Å), 1 Ni at 2.53 Å and 2 Cu at 2.54 and 2.60 Å", "Cu": "6 Si (3 at 2.38 to 2.52 and 3 at 2.83 to 2.91 Å), 3 Ni (1 at 2.46, 1 at 2.54 and 1 at 2.60 Å) and 2 Cu at 2.99 Å", "Si1": "4 Ni at 2.25 Å, 2 Si at 2.61 Å and 4 Cu at 2.91 Å", "Si2": "4 Ni (1 at 2.27, 1 at 2.28 and 2 at 2.30 Å) and 6 Si at 2.61 to 2.69 Å", "Si3": "3 Ni (2 at 2.31 and 1 at 2.33 Å), 3 Cu (1 at 2.38 and 2 at 2.52 Å) and 3 Si (2 at 2.69 and 1 at 2.73 Å)", "Si4": "4 Ni (1 at 2.27, 1 at 2.30 and 2 at 2.31 Å), 5 Si (2 at 2.63, 2 at 2.72 and 1 at 2.73 Å) and 1 Cu at 2.83 Å"}, "lowest_mixture_of_other_formulas": [{"formula": "NiSi2", "space_group": "Fm-3m", "share_of_atoms": 0.577, "formation_energy_eV_per_atom": -0.351, "structure_is_from": "the Materials Project"}, {"formula": "NiSi", "space_group": "Pnma", "share_of_atoms": 0.231, "formation_energy_eV_per_atom": -0.475, "structure_is_from": "the Materials Project"}, {"formula": "Cu4Si", "space_group": "P2_13", "share_of_atoms": 0.192, "formation_energy_eV_per_atom": -0.081, "structure_is_from": "our own calculations"}], "energy_above_that_mixture_meV_per_atom": 16}, "structure": {"cell": {"a": 12.389, "b": 3.728, "c": 7.892, "beta": 111.57}, "sites": [["Ni", "4i", 0.1597, 0, 0.5994], ["Ni", "4i", 0.4945, 0, 0.8369], ["Cu", "4i", 0.3067, 0, 0.9101], ["Si", "2a", 0, 0, 0], ["Si", "4i", 0.0044, 0, 0.3328], ["Si", "4i", 0.3358, 0, 0.2252], ["Si", "4i", 0.335, 0, 0.5702]], "relaxed_in": "r²SCAN", "before_relaxation": {"source": "a guess, made by putting other elements into another crystal's structure, and relaxing or resizing it with learned potentials", "space_group": "C2/m", "cell": {"a": 12.43, "b": 3.724, "c": 7.886, "beta": 111.93}, "sites": [["Ni", "4i", 0.1602, 0, 0.6011], ["Ni", "4i", 0.4962, 0, 0.8368], ["Cu", "4i", 0.3091, 0, 0.9083], ["Si", "2a", 0, 0, 0], ["Si", "4i", 0.0041, 0, 0.3329], ["Si", "4i", 0.3347, 0, 0.2227], ["Si", "4i", 0.3347, 0, 0.5706]]}}, "notes_on_the_results": {"notes": ["The relaxed crystal is itself among the listed phases, one built by analogy with a form of Ni₄Au₂Si₇.", "No lower state came from starting with parallel spins."]}, "run_times": {"relaxation_and_ground_state": ["The learned potential PET-OMat, first guess at the structure, which DFT may not use (13 atoms): 9 s on 4 vCPUs (AMD EPYC).", "r²SCAN single point, 2 runs (13 atoms): 16 s (200 k-points, light settings) and 17 s (60 k-points, spin-polarised) on 4 vCPUs (AMD EPYC).", "r²SCAN single point, 3 runs (13 atoms): from 9 s (200 k-points, spin-polarised, light settings) to 11 s (525 k-points) on 16 vCPUs (AMD EPYC), summing to 29 s.", "r²SCAN relaxation (13 atoms, 225 k-points, 6 steps): 12 s on 16 vCPUs (AMD EPYC).", "r²SCAN single point with band energies (13 atoms, 288 k-points, bands at 314 k-points): 18 s on 16 vCPUs (AMD EPYC).", "Together these used 19 vCPU-minutes."]}}